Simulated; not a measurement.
{"film": "borophosphosilicate glass with three B and two P to 14 Si", "gas": "He", "method": "Plane-wave PAW DFT in VASP 6.6.1, at Γ, in fixed periodic cells with one neutral molecule or atom of the gas. The learned potential PET-MAD-S 1.6, with D3, proposed the sites and paths, and chose the optimiser's steps. Any structure here was then relaxed on r²SCAN+rVV10's own forces, with a cutoff of 400 eV and VASP's standard PAW datasets for most non-metals. Those settings also gave the vibrations, and leave multiple bonds such as N₂'s about 1% too long. Energies are single points at those structures, with more accurate datasets and a cutoff of 600 eV, in r²SCAN+rVV10, rev-vdW-DF2, PBE0-D3(BJ) and r²SCAN. The last lacks long-range dispersion, and any of them may prefer another site or path than the first's. Spin is assumed to be absent. Energies have no zero-point or thermal term, unless they say so.", "cells": "The film is modelled by 5 periodic cells, with no surface, which were chosen from 12 for a low energy and a wide gap. Each was built from chosen groups, with no dangling bond, by Wooten, Winer and Weaire's bond switching on our own rough springs, at a chosen 2.18 g/cm³, so its chemistry is assumed, and a deposited film has more defects. The learned potential PET-MAD-S 1.6 then relaxed each, with or without a brief anneal, and kept whichever of 40 or more local disturbances lowered it, and r²SCAN+rVV10 relaxed it to zero stress. This case tried 5 of them, with their atoms relaxed again in VASP.", "check_against_measurements": "This case has no verdict of its own. r²SCAN+rVV10's medians, with zero-point energy, were compared with measurements by marks that were set beforehand. For He, Ne, H₂, O₂, Ar and N₂ in plain, melt-quenched amorphous SiO₂ they're 0.07 eV from silica glass's heats of solution on average, and five bind too strongly. That passes the mark of 0.1 eV, but is 64% of their mean size, so it shows little more than that they're small. SiO₂ of ordinary density that was built by bond switching does the same.", "known_errors": "These are in r²SCAN+rVV10, with percentages of the values' mean size. A case's cells scatter by 0.12 eV (33%) on average, as a standard deviation, so a median of five is itself rough. In cells of 22 films, nearly all of light elements, eight k-points, relaxing at the final settings, or single points in a second code (our DFT code) each moved the value by at most 0.006 eV (under 2%) on average, as did eight copies of the cell with one molecule, in the learned potential. A harder search from another seed found a site more than 0.05 eV lower in 1 of 30 cells, by 0.38 eV (57% of that one).", "film_alone": {"atoms_in_a_cell": {"Si": 28, "B": 6, "P": 4, "O": 75}, "density_g_per_cm3": 2.26, "median_gap_at_Γ_eV": {"r²SCAN+rVV10": 5.76, "rev-vdW-DF2": 5.02, "PBE0-D3(BJ)": 7.77, "r²SCAN": 5.89}}, "definitions": "A cell's energy of solution is that of moving one molecule or atom from the vacuum to the lowest site found in that cell, and is negative where it binds. The gas has to stay whole, with no new covalent bond, though it may bind to a metal's ion, and H₂O, NH₃, HF and H₂ to any cation. The potential relaxed it from dozens of starts in each cell, and r²SCAN+rVV10 from the lowest few of those. A real film also has rare sites that cells so small lack, which could hold the first of a gas more tightly. The gas's vibrations are harmonic, with the film held. One whose force constant is negative or under 0.05 eV/Å² is listed as soft, and is raised to that wherever it's used. The film's strain energy is that of its atoms as they stand, with the gas taken away, minus the relaxed film's. Two of the film's atoms count as bonded up to 0.33 Å beyond their covalent radii's sum, but not a metal to a metal, Si or Ge, nor two cations that only share an edge. A bond is listed as broken or made only if their distance also changes by more than 0.5 Å.", "cells_with_a_value": 5, "median_energy_of_solution_eV": {"r²SCAN+rVV10": -0.04, "rev-vdW-DF2": -0.06, "PBE0-D3(BJ)": -0.05, "r²SCAN": 0.0}, "methods_with_dispersion_agree": {"on_the_sign": true, "spread_eV": 0.02}, "r²SCAN+rVV10's_median_with_the_gas's_zero-point_energy_eV": -0.03, "by_cell": {"cell 1": {"energy_above_the_free_gas_eV": {"r²SCAN+rVV10": -0.04, "rev-vdW-DF2": -0.06, "PBE0-D3(BJ)": -0.05, "r²SCAN": 0.0}, "r²SCAN+rVV10": {"zero-point_energy_above_the_free_gas's_eV": 0.02, "gas's_wavenumbers_per_cm": [70, 70, 100], "nearest_contacts_Å": "He···O 2.97, He···O 3.02, He···O 3.11, He···O 3.11, He···O 3.20, He···O 3.27", "gas's_Bader_charge": -0.01, "from_its_centre_to_the_untouched_film's_nearest_atom_Å": 2.97, "film's_largest_move_Å": "O 0.02", "film's_strain_energy_eV": 0.0, "film's_bonds_changed": "none", "film's_atoms_within_4_Å_of_that_centre": "O 1.70 -2.29 -0.85; O -0.84 0.87 2.77; O 1.40 2.27 -1.58; O -2.01 -0.39 -2.34; O 2.19 2.18 0.82; O -3.27 0.03 -0.05; O 1.73 0.52 2.86; O -0.34 -3.53 -0.10; Si 0.34 0.13 3.60; P 1.91 3.04 -0.46; O 2.05 -2.39 2.13; Si -3.46 -0.37 -1.62; O 3.68 -0.50 -1.13; Si 2.64 1.73 2.31; O 0.16 -1.47 3.63; P 1.02 -3.70 -0.86; P -3.71 -0.04 1.45; Si -1.24 -0.58 -3.75"}}, "cell 2": {"energy_above_the_free_gas_eV": {"r²SCAN+rVV10": -0.04, "rev-vdW-DF2": -0.05, "PBE0-D3(BJ)": -0.05, "r²SCAN": 0.0}, "r²SCAN+rVV10": {"zero-point_energy_above_the_free_gas's_eV": 0.01, "gas's_wavenumbers_per_cm": ["soft", "soft", 110], "nearest_contacts_Å": "He···O 2.98, He···B 3.03, He···O 3.05, He···O 3.25, He···O 3.37, He···O 3.39", "gas's_Bader_charge": -0.01, "from_its_centre_to_the_untouched_film's_nearest_atom_Å": 2.98, "film's_largest_move_Å": "O 0.04", "film's_strain_energy_eV": 0.0, "film's_bonds_changed": "none", "film's_atoms_within_4_Å_of_that_centre": "O -0.23 1.78 -2.38; B 1.10 1.91 -2.07; O 2.35 -1.44 1.30; O -0.63 -1.08 -3.00; O 2.03 1.01 -2.49; O -0.97 -2.02 2.55; O -1.25 3.20 -0.39; O 3.45 -0.37 -0.79; O 1.46 3.01 -1.32; O 1.28 -2.64 -2.15; Si -1.24 3.01 -1.98; O -2.92 0.26 -2.48; O -0.84 3.08 2.20; Si 3.75 -0.83 0.71; B -0.37 -1.43 3.61; O 0.98 -1.31 3.60; Si 1.97 -2.20 2.68"}}, "cell 3": {"energy_above_the_free_gas_eV": {"r²SCAN+rVV10": -0.06, "rev-vdW-DF2": -0.06, "PBE0-D3(BJ)": -0.06, "r²SCAN": -0.01}, "r²SCAN+rVV10": {"zero-point_energy_above_the_free_gas's_eV": 0.02, "gas's_wavenumbers_per_cm": ["soft", 90, 100], "nearest_contacts_Å": "He···O 3.08, He···O 3.12, He···O 3.17, He···O 3.18, He···O 3.18, He···O 3.20", "gas's_Bader_charge": -0.01, "from_its_centre_to_the_untouched_film's_nearest_atom_Å": 3.08, "film's_largest_move_Å": "O 0.01", "film's_strain_energy_eV": 0.0, "film's_bonds_changed": "none", "film's_atoms_within_4_Å_of_that_centre": "O -0.53 -0.18 3.03; O -1.81 2.53 -0.27; O 2.04 -2.22 0.97; O -0.74 -2.24 -2.13; O 2.55 -0.56 -1.82; O 0.12 2.41 -2.10; O 0.02 2.28 2.30; Si -0.53 3.29 -0.91; O -2.41 -1.72 1.96; O -2.87 -0.73 -2.02; O 0.06 -3.62 -0.01; O 0.66 3.57 0.14; O 2.51 2.17 1.48; O -3.61 -0.15 0.50; Si -1.15 -1.66 3.05; Si 0.89 -3.30 1.33; O -0.08 -2.72 2.49; Si 1.20 3.11 1.59; O 3.27 1.52 -0.96; Si -0.16 1.29 3.57; Si 0.19 -3.46 -1.61; O 3.74 -0.18 0.98; B 3.31 0.57 -1.93; Si 3.14 -1.42 1.82; Si 3.62 1.38 0.61"}}, "cell 4": {"energy_above_the_free_gas_eV": {"r²SCAN+rVV10": -0.04, "rev-vdW-DF2": -0.06, "PBE0-D3(BJ)": -0.05, "r²SCAN": 0.0}, "r²SCAN+rVV10": {"zero-point_energy_above_the_free_gas's_eV": 0.02, "gas's_wavenumbers_per_cm": ["soft", 70, 130], "nearest_contacts_Å": "He···O 2.94, He···O 2.99, He···O 3.04, He···O 3.26, He···O 3.27, He···O 3.27", "gas's_Bader_charge": -0.01, "from_its_centre_to_the_untouched_film's_nearest_atom_Å": 2.92, "film's_largest_move_Å": "O 0.02", "film's_strain_energy_eV": 0.0, "film's_bonds_changed": "none", "film's_atoms_within_4_Å_of_that_centre": "O -0.96 -2.30 1.56; O 0.37 2.96 -0.08; O 2.57 1.55 -0.46; O -2.43 0.03 -2.18; O 2.71 0.31 1.80; O -2.87 -1.57 -0.12; O 1.56 -2.55 -1.51; O 0.95 -1.30 2.99; O -0.74 -2.19 -2.52; Si 3.40 0.44 0.36; O 3.33 -0.96 -0.46; Si 1.87 0.00 3.11; Si 1.94 3.03 -0.51; Si -2.35 -2.72 0.87; Si -0.06 -2.53 2.87; Si 2.88 -2.49 -0.54; O 0.93 1.22 3.58; Si -3.42 -1.08 -1.56; P 0.48 -2.97 -2.55"}}, "cell 5": {"energy_above_the_free_gas_eV": {"r²SCAN+rVV10": -0.05, "rev-vdW-DF2": -0.06, "PBE0-D3(BJ)": -0.06, "r²SCAN": -0.01}, "r²SCAN+rVV10": {"zero-point_energy_above_the_free_gas's_eV": 0.01, "gas's_wavenumbers_per_cm": ["soft", "soft", 90], "nearest_contacts_Å": "He···O 3.16, He···O 3.18, He···O 3.26, He···O 3.26, He···O 3.27, He···B 3.42", "gas's_Bader_charge": -0.01, "from_its_centre_to_the_untouched_film's_nearest_atom_Å": 3.15, "film's_largest_move_Å": "O 0.04", "film's_strain_energy_eV": 0.0, "film's_bonds_changed": "none", "film's_atoms_within_4_Å_of_that_centre": "O 1.86 1.59 -2.00; O -2.23 -2.19 0.59; O -2.13 0.64 2.39; O -0.24 -1.07 3.07; O -3.20 -0.30 -0.62; B 2.59 0.47 -2.18; O 3.25 -0.09 -1.09; P -2.81 -1.81 -0.83; O 2.68 -2.12 0.48; O -0.22 3.12 -1.49; O -1.96 -2.08 -1.98; O 0.57 3.37 0.99; Si 0.61 2.38 -2.67; O -0.37 1.35 -3.43; O 1.19 2.18 2.88; B -2.58 1.90 2.19; Si -1.37 -0.04 3.64; Si 3.52 -1.67 -0.86"}}}, "run_times": ["r²SCAN+rVV10 relaxation and vibrations of the free gas, in VASP (1 atoms): 45 s on 16 vCPUs (AMD EPYC).", "single points in r²SCAN+rVV10, then rev-vdW-DF2, then r²SCAN, then PBE0-D3(BJ), in VASP, 16 runs (1 to 114 atoms): 185 to 1,910 s each on 16 vCPUs (AMD EPYC, Intel Xeon).", "r²SCAN+rVV10 relaxation of the film alone, in VASP, 6 runs (113 atoms): 315 to 3,748 s each on 16 vCPUs (AMD EPYC, Intel Xeon).", "the search for sites and paths with the learned potential PET-MAD-S 1.6, 5 runs (114 atoms): 590 to 2,089 s each on 16 vCPUs (AMD EPYC, Intel Xeon).", "r²SCAN+rVV10 relaxation of the gas at a site, in VASP, 20 runs (114 atoms): 143 to 676 s each on 16 vCPUs (AMD EPYC, Intel Xeon).", "r²SCAN+rVV10 search for the saddle at a top, in VASP, 26 runs (114 atoms): 317 to 1,219 s each on 16 vCPUs (AMD EPYC, Intel Xeon).", "r²SCAN+rVV10 relaxations from both sides of the highest top, in VASP, 5 runs (114 atoms): 855 to 3,224 s each on 16 vCPUs (AMD EPYC, Intel Xeon).", "single points in r²SCAN+rVV10, in VASP, 10 runs (113 atoms): 223 to 377 s each on 16 vCPUs (AMD EPYC, Intel Xeon).", "r²SCAN+rVV10 vibrations of the gas in the held film, in VASP, 10 runs (114 atoms): 300 to 586 s each on 16 vCPUs (AMD EPYC, Intel Xeon)."]}